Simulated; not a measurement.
{"formula": "LiNpCl6", "space_group": "R-3", "property": "magnetic ground state among collinear orders", "method": {"name": "r²SCAN+rVV10", "program": "dft", "known_error": "On compounds of Ce, Yb and the actinides in our tests, it told rightly whether a magnet has a net moment or is an antiferromagnet in 29 of 41, and gave moments to 30 of 43 that have no magnetic order."}, "notes": ["The moments are spins alone, and a site's is that within a sphere whose radius is about 0.4 of its atom's shortest bond.", "The values with spin–orbit coupling rest on a further run, with no atom moved and the spins started along c. All the others leave it out. A small change in an actinide's spin doesn't show that the coupling matters little.", "A partly filled 5f shell has several states in r²SCAN, and a calculation can end in one that is up to 0.1 eV per atom above the lowest, with another gap and another ranking of the magnetic orders.", "The moments on neptunium are the spins alone, without the orbital moment, which opposes the spin and is usually as large or larger. The real moments on neptunium, and their order, may be quite different, or they may vanish.", "r²SCAN puts the filled 5f levels of neptunium too high and the empty ones too low, so the real gap may be much wider than r²SCAN's, as it was by 1.5 to 2 eV in our tests of three dioxides.", "With spin–orbit coupling a gap in r²SCAN+rVV10 is usually too narrow, so it needn't be nearer the real one than the gap without."], "caution": "Some of these results are doubtful; see the notes after them.", "structure": {"cell": {"a": 6.283, "c": 17.631}, "sites": [["Li", "3a", 0, 0, 0], ["Np", "3b", 0, 0, 0.5], ["Cl", "18f", 0.007, 0.3428, 0.2504]], "relaxed_in": "r²SCAN+rVV10", "starting_structure": "a calculated one from the Open Quantum Materials Database"}, "values": {"magnetic_order": "ferromagnetic", "kind_of_order_is_decided_in_this_method": false, "net_moment_μB_per_formula_unit": 2.0, "magnetisation_T": 0.12, "site_moments_μB": {"Np": 2.16, "Cl": -0.06}, "with_spin_orbit": {"sizes_of_spin_moments_μB": {"Np": 2.01}, "net_spin_moment_μB_per_formula_unit": 1.9}, "without_it_on_the_same_k_points": {"sizes_of_spin_moments_μB": {"Np": 2.16}, "net_spin_moment_μB_per_formula_unit": 2.0}, "list_of_orders": [{"order": "spins opposed in 2/3 of the Np–Np pairs at 6.28 Å and 1/3 at 6.91 Å", "energy_meV_per_magnetic_atom": -0.2}, {"order": "spins opposed in 2/3 of the Np–Np pairs at 6.28 Å and 2/3 at 6.91 Å", "energy_meV_per_magnetic_atom": 0.0}, {"order": "parallel spins", "energy_meV_per_magnetic_atom": 0}, {"order": "spins opposed in none of the Np–Np pairs at 6.28 Å and all at 6.91 Å", "energy_meV_per_magnetic_atom": 0.5}]}, "ground_state": {"method": "r²SCAN+rVV10", "program": "dft", "energy_above_hull_meV_per_atom": 19}, "notes_on_the_results": {"notes": ["By their coarse meshes of k-points, the list's energies can be several meV off.", "The lowest orders that were compared lie within 1 meV per magnetic atom of each other, so in this method the crystal would order only below about 10 K, if at all, unless other pairs of spins couple more strongly.", "The magnetic order is undecided, since the lowest states are too close to rank with confidence. One of them has opposed spins and no net moment, and the values are for another.", "This is the lowest state found from five collinear starts. The list's distances and energies, per Np, are from rougher runs with fewer k-points, on the structure relaxed from parallel spins. With the full k-points, and relaxed only where that promised a gain, the best other state lies within 0.1 meV per Np of it. The gap depends on the order: in r²SCAN+rVV10 and on the same k-points, another state, with opposed spins and no net moment, has a gap that is 0.05 eV wider. The list leaves out the state without moments, which lies at +995.", "A run with spin–orbit coupling can settle in several states, so it was started both afresh and from the saved density of a run without the coupling. The start from the density gives the values with the coupling, since it ended 179 meV per Np atom below the fresh start, which had a gap of 0.09 eV. These starts can't rule out a still lower state. Each run that read the density was on the DFT code, and its time includes a repeat of the run that saved it."]}}